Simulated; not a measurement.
{"formula": "Rb2NaBr3", "space_group": "C2/c", "property": "electric field gradients and quadrupole couplings", "method": {"name": "r²SCAN+rVV10", "program": "dft", "known_error": "In our tests on 74 crystals, 83 quadrupole couplings of various elements lay typically 10% from the measured ones, and within 25% four times in five, though small ones can be far off."}, "notes": ["The gradients are for atoms at rest. Vzz is the tensor's principal value of largest size. A coupling is the size of eQVzz/h, for the isotope's tabulated quadrupole moment Q (Stone, IAEA, INDC(NDS)-0833, 2021). A site's number counts its element's sites in the structure's order.", "The remaining notes are on the crystal's structure and ground state.", "The gap of a halide in r²SCAN+rVV10 is typically 25 to 35% too narrow, by our tests."], "caution": "Some of these results are doubtful; see the notes after them.", "values": {"sites": {"Rb": {"Vzz_1e21_V_per_m2": -1.33, "asymmetry": 0.98, "isotope": "87Rb", "quadrupole_coupling_size_MHz": 4.28, "highest_NQR_line_MHz": 2.46}, "Na": {"Vzz_1e21_V_per_m2": 0.41, "asymmetry": 0.89, "isotope": "23Na", "quadrupole_coupling_size_MHz": 1.04, "highest_NQR_line_MHz": 0.585}, "Br1": {"Vzz_1e21_V_per_m2": 4.43, "asymmetry": 0.92, "Vzz_axis": "along b (towards a neighbouring Na)", "isotope": "79Br", "quadrupole_coupling_size_MHz": 33.1, "highest_NQR_line_MHz": 18.7}, "Br2": {"Vzz_1e21_V_per_m2": 2.84, "asymmetry": 0.93, "Vzz_axis": "along c", "isotope": "79Br", "quadrupole_coupling_size_MHz": 21.2, "highest_NQR_line_MHz": 12.0}}}, "structure": {"cell": {"a": 14.74, "b": 6.669, "c": 9.065, "beta": 107.91}, "sites": [["Rb", "8f", 0.1725, 0.0002, 0.0863], ["Na", "4e", 0, 0.5216, 0.25], ["Br", "4e", 0, 0.9824, 0.25], ["Br", "8f", 0.1435, 0.4998, 0.5717]], "relaxed_in": "r²SCAN+rVV10", "starting_structure": "a calculated one from the Alexandria database"}, "ground_state": {"method": "r²SCAN+rVV10", "program": "dft", "energy_above_hull_meV_per_atom": 39, "magnetic_order": "none"}, "notes_on_the_results": {"notes": ["By Löwdin's projections, Br1's p orbital along the axis of Vzz holds 1.92 electrons, and the two across it 1.93 each on average; Br2's p orbital along the axis of Vzz holds 1.92 electrons, and the two across it 1.93 each on average. These counts move charge from anions to cations, so they compare only between sites with like neighbours, and to about 0.03 electron. In our tests an imbalance of under 0.2 electron followed the gradient poorly.", "Where the asymmetry is near 1, Vzz's sign and axis say little."]}, "run_times": {"this_property": ["r²SCAN+rVV10 single point with electric field gradients (12 atoms, 108 k-points): 14 s on 16 vCPUs (Intel Xeon).", "r²SCAN+rVV10 single point (12 atoms, 108 k-points): 7 s on 16 vCPUs (AMD EPYC).", "Together these used 5.6 vCPU-minutes."]}}